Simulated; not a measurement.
{"formula": "Sr3Pd2Pt7", "space_group": "R-3m", "property": "optical response and colour of a metal", "method": {"name": "r²SCAN", "program": "dft", "known_error": "In our tests on 21 metals, its reflectance near 633 nm missed the measured one by 4 percentage points in the median, but by 19 to 28 in copper, TiN and AuAl₂, and in an earlier test by 38 in VN."}, "notes": ["The spectrum is that of independent particles, without local fields or spin–orbit coupling. The free electrons' damping isn't calculated, but taken as 0.1 eV. The transitions between bands are smeared by 0.1 eV, and their lifetimes, which would smooth peaks and dips, are left out.", "A reflectance is a flat surface's at normal incidence, and the colour is that of its mirror reflection in daylight. They and ε are means over polarisations. The film is free-standing and has that mean ε, and the sunlight is AM1.5G. The sphere is far smaller than the wavelength, and a value for a range is a mean over photon energy.", "The lowest plasmon is taken as the first energy at which ε₁ rises through zero with an ε₂ under 2, or under 5 if that zero is sharp."], "structure": {"cell": {"a": 5.46, "c": 26.778}, "sites": [["Sr", "3a", 0, 0, 0], ["Sr", "6c", 0, 0, 0.141], ["Pd", "6c", 0, 0, 0.3317], ["Pt", "3b", 0, 0, 0.5], ["Pt", "18h", 0.1658, 0.8342, 0.2497]], "relaxed_in": "r²SCAN", "starting_structure": "a calculated one from the Open Quantum Materials Database"}, "values": {"unscreened_plasma_energy_of_free_electrons_eV": 3.4, "least_unscreened_plasma_energy_over_polarisations_eV": 1.71, "polarisation_of_plasmon_and_onset": "across c", "lowest_plasmon_eV": null, "interband_onset_eV": null, "reflectance_percent": {"450 nm": 56, "550 nm": 63, "633 nm": 64, "650 nm": 64}, "permittivity_at_633_nm": {"ε1": -9.3, "ε2": 23}, "interband_ε2": {"0.5 eV": 63, "0.75 eV": 47, "1 eV": 45, "1.25 eV": 31, "1.5 eV": 32, "2 eV": 22, "3 eV": 9.2, "5 eV": 4.8}, "plasmonic_quality_−ε1/ε2_at_633_nm": 0.4, "colour_CIELAB": {"L*": 83, "a*": -2, "b*": 5, "C*": 6}, "sunlight_absorbed_by_an_opaque_piece_percent": 37, "daylight_through_a_10_nm_film_percent": 22, "width_of_hyperbolic_range_eV": 0.0, "absorption_of_a_small_sphere_in_water_um2_per_um3": {"400 to 700 nm": 19, "700 to 1350 nm": 4.3}, "mean_interband_ε2_from_800_to_2500_nm": 41}, "ground_state": {"method": "r²SCAN", "program": "dft", "energy_above_hull_meV_per_atom": 0, "magnetic_order": "none"}, "notes_on_the_results": {"notes": ["The free electrons' plasma energy is 3.40 eV (4.0 across c and 1.7 along c). The plasmon is given for light polarised across c, where the crystal conducts best. That polarisation's ε₁ first rises through zero at 0.88 eV, but with an ε₂ of 38 that is too damped to count as a plasmon. That polarisation has no plasmon up to 24 eV.", "For light polarised across c, the ε₂ of the transitions between bands is already over 1 at 0.3 eV, the lowest energy that is looked at, so no onset is given.", "At 633 nm, depending on the polarisation, it reflects 62% across c and 69% along c, a contrast of 7 points.", "The absorption of a small sphere of it in water has no strong, clear peak between 0.5 and 5 eV, but rises to 87 μm² per μm³ by 5 eV. The sphere's plasmon needs ε₁ near −3.5 and a small ε₂.", "From 1.00 eV to 1.61 eV, ε₁ is negative for one polarisation and positive for another, and that is the widest of several such stretches. But to count as hyperbolic it has to be larger in size than ε₂ in both, and no such range is 0.05 eV wide. Within that stretch it comes nearest at 1.29 eV, where ε is −14 + 28i across c and 17 + 34i along c."]}, "run_times": {"this_property": ["r²SCAN single point with independent-particle optics (12 atoms, 256 k-points, 225 bands, k·p interpolation between the k-points): 1.7 min on 4 vCPUs (AMD EPYC)."]}}